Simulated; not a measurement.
{"formula": "MoZn6", "space_group": "Fm-3m", "property": "vacancy", "of": {"defect": "Mo vacancy", "ends_as": "Zn on Mo's site beside a vacancy of Zn", "charge": 0}, "method": {"name": "r²SCAN supercell, relaxed in a fixed cell", "program": "dft", "known_error": "In 25 pure metals the vacancy's energy was 0.3 eV from the measured one on average and up to 1.1 eV off; no alloy or metallic compound was checked, and of magnetic compounds only two oxides, whose O vacancies were 0.3 and 0.9 eV too high."}, "notes": ["It is in a ferromagnetic supercell of 56 atoms that repeats every 10.8 Å.", "In the compound the chemical potential of Mo is at most its element's, and wherever it is lower, the vacancy costs less by as much."], "caution": "The crystal's structure or ground state is in some doubt; see the notes after the results.", "structure": {"cell": {"a": 7.62}, "sites": [["Mo", "4a", 0, 0, 0], ["Zn", "24d", 0, 0.25, 0.25]], "relaxed_in": "r²SCAN", "starting_structure": "a calculated one from the Materials Project"}, "values": {"formation_energy_with_its_atom_put_in_its_element_eV": 1.31, "the_same_with_no_atom_moved_eV": 1.99, "element_as": "bcc Mo (space group Im-3m)", "change_of_net_moment_muB": null}, "ground_state": {"method": "r²SCAN", "program": "dft", "energy_above_hull_meV_per_atom": 4, "magnetic_order": "ferromagnetic"}, "notes_on_the_results": {"notes": ["Relaxing moves the nearest atoms: 12 Zn by between 2.63 Å inwards and 0.09 Å outwards. One Zn atom moves into the empty site and leaves its own, so the defect is an antisite beside a vacancy of Zn. The distances that shorten by 0.4 Å or more, to under 3.6 Å, are 1 Zn–Zn from 5.39 to 2.68 Å, 4 Zn–Zn from 4.67 to 2.76 Å and 2 Zn–Zn from 3.81 to 2.76 Å.", "It changes the crystal's net moment by −2.13 μB. The supercell loses most of its net moment, so a lone defect's effect on the moment may be very different. The defect shifts the Fermi level of so small a cell, so the energy can lie 0.5 eV above a lone defect's.", "A learned potential (PET-OMat) gave DFT its first guess. It also pushed the atoms around this vacancy to look for other minima, and the lowest that it reached in that way led DFT to the form that counts. Such a search can miss a still lower one. Also relaxed: the same site from its first guess, 0.66 eV higher (its largest move is Zn's 0.02 Å). That comparison is only on the relaxation's coarser k-points.", "The remaining notes are on the crystal's structure and ground state.", "DFT often gives a metal weak moments that the real one lacks, so this one's may not be real."]}, "run_times": {"this_property": ["The learned potential PET-OMat, relaxations of a supercell with a vacancy (55 atoms, 1 defect position): 49 s on 16 vCPUs (AMD EPYC).", "r²SCAN relaxation in a fixed cell, 5 runs (16 k-points, spin-polarised): from 32 s (55 atoms, 5 steps) to 77 s (56 atoms, 5 steps) on 16 vCPUs (AMD EPYC), summing to 4.7 min.", "r²SCAN single point, 3 runs: from 6 s (7 atoms, 128 k-points, spin-polarised) to 25 s (55 atoms, 16 k-points) on 4 vCPUs (AMD EPYC), summing to 48 s.", "r²SCAN single point (55 atoms, 6×6×6 k-mesh): 2.5 min on 16 vCPUs (AMD EPYC).", "Together these used 2.2 vCPU-hours.", "Its runs, timed or not, include those on the perfect crystal, but not any shared ones behind its element's energy."]}}